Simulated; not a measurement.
{"formula": "Ca2Ni4PdAs3", "space_group": "P-4m2", "property": "electric field gradients and quadrupole couplings", "method": {"name": "r²SCAN", "program": "our DFT code", "known_error": "In our tests on 74 crystals, 83 quadrupole couplings of various elements lay typically 10% from the measured ones, and within 25% four times in five, though small ones can be far off."}, "notes": ["The gradients are for atoms at rest. Vzz is the tensor's principal value of largest size. A coupling is the size of eQVzz/h, for the isotope's tabulated quadrupole moment Q (Stone, IAEA, INDC(NDS)-0833, 2021). A site's number counts its element's sites in the structure's order."], "caution": "Some of these results are doubtful; see the notes after them.", "values": {"sites": {"Ca": {"Vzz_1e21_V_per_m2": -0.53, "asymmetry": 0.28, "isotope": "43Ca", "quadrupole_coupling_size_MHz": 0.523, "highest_NQR_line_MHz": 0.111}, "Ni1": {"Vzz_1e21_V_per_m2": 0.57, "asymmetry": 0.0, "isotope": "61Ni", "quadrupole_coupling_size_MHz": 2.25, "highest_NQR_line_MHz": 1.12}, "Ni2": {"Vzz_1e21_V_per_m2": 1.7, "asymmetry": 0.0, "isotope": "61Ni", "quadrupole_coupling_size_MHz": 6.65, "highest_NQR_line_MHz": 3.32}, "Ni3": {"Vzz_1e21_V_per_m2": 1.44, "asymmetry": 0.76, "isotope": "61Ni", "quadrupole_coupling_size_MHz": 5.65, "highest_NQR_line_MHz": 3.09}, "Pd": {"Vzz_1e21_V_per_m2": null}, "As1": {"Vzz_1e21_V_per_m2": -4.76, "asymmetry": 0.0, "Vzz_axis": "along c", "isotope": "75As", "quadrupole_coupling_size_MHz": 35.8, "highest_NQR_line_MHz": 17.9}, "As2": {"Vzz_1e21_V_per_m2": -2.03, "asymmetry": 0.71, "Vzz_axis": "along c (towards a neighbouring Ni)", "isotope": "75As", "quadrupole_coupling_size_MHz": 15.3, "highest_NQR_line_MHz": 8.25}}}, "structure": {"cell": {"a": 4.057, "c": 9.765}, "sites": [["Ca", "2g", 0, 0.5, 0.2505], ["Ni", "1a", 0, 0, 0], ["Ni", "1b", 0.5, 0.5, 0], ["Ni", "2g", 0, 0.5, 0.6383], ["Pd", "1c", 0.5, 0.5, 0.5], ["As", "1d", 0, 0, 0.5], ["As", "2g", 0, 0.5, 0.8715]], "relaxed_in": "r²SCAN", "starting_structure": "a calculated one from the Alexandria database"}, "ground_state": {"method": "r²SCAN", "program": "our DFT code", "energy_above_hull_meV_per_atom": 61, "magnetic_order": "none"}, "notes_on_the_results": {"notes": ["In 10²¹ V/m², Vzz comes out as +2.97 (asymmetry 0.00) at Pd. That isn't given as a value, since it's what is left of large parts that cancel, on which our codes have disagreed.", "By Löwdin's projections, As1's p orbital along the axis of Vzz holds 1.32 electrons, and the two across it 1.27 each on average; As2's p orbital along the axis of Vzz holds 1.31 electrons, and the two across it 1.33 each on average. These counts move charge from anions to cations, so they compare only between sites with like neighbours, and to about 0.03 electron. In our tests an imbalance of under 0.2 electron followed the gradient poorly.", "The gradient at Ni1, Ni2 and Ni3 is less sure than the known error says. In our repeats of gradients over 0.3 × 10²¹ V/m² that passed our other checks, our DFT code's and VASP's sizes differed by over a quarter at 17 of 48 sites of Ni and 12 of 44 of Ir, against 4% of all others.", "At Ca, Ni1, Ni2 and Ni3, a coarser mesh of k-points may change the gradient by up to a quarter, or by 0.04 × 10²¹ V/m² where it is small."]}, "run_times": {"this_property": ["Our DFT code, r²SCAN single point with electric field gradients (10 atoms, 2,352 k-points): 40 s on 16 vCPUs (AMD EPYC).", "Our DFT code, r²SCAN single point with electric field gradients (10 atoms, 1,152 k-points): 1.7 min on 4 vCPUs (AMD EPYC).", "Our DFT code, r²SCAN single point (10 atoms, 576 k-points): 58 s on 4 vCPUs (AMD EPYC).", "Together these used 21 vCPU-minutes."]}}